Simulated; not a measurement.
{"formula": "C14H13N5O5", "space_group": "P-1", "property": "point defect", "of": {"defect": "Cl on O's site", "site": ["O", "2i", 0.381, 0.7292, 0.931]}, "method": {"name": "r²SCAN+rVV10 supercell at one k-point, searched from several starting structures in PBEsol, relaxed in VASP, given its energies by single points in our DFT code, corrected for its size, and set against HSE06's band edges", "program": "VASP 6.6.1 for the supercells' structures, with our DFT code for their energies, our DFT code for the band edges and the permittivity, and pydefect 0.10.1 for the correction", "known_error": "Twenty donors' levels were 0.15 eV from measured ones on average, but the seven deeper than 0.1 eV were 0.4 off and the worst 1.4; formation energies were 0.5 eV off for Schottky and Frenkel pairs, nearly all in halides, and a like calculation of neutral oxygen vacancies was 0.8 eV off. All those tests but the oxygen vacancies' had VASP's energies for the supercells, and not our DFT code's. The cells weren't relaxed again in our DFT code, which would usually change the energies only slightly. A capture's relaxation and emission peak are more sensitive to that."}, "notes": ["Charges from +1 to −1 were calculated, in a supercell of 148 atoms whose images lie 9.3 Å apart. There, at one mean-value k-point, away from Γ, VASP relaxed twelve defect structures with PBEsol, and then, with r²SCAN+rVV10, the best at each charge that the defect held. A relaxation stops, often at its first step in the second functional, once it is predicted to gain under 4 meV more in the first or 8 meV in the second, and that gain is counted. One that runs out of steps may have up to 50 meV left. The size correction (after Kumagai and Oba) uses a static permittivity of 2.7 to 6.2 by axis. Of three sites it is on the one that is lowest at a charge of +1, by 0.23 and 2.12 eV in PBEsol. Its other charges were started only there, and on another site its levels may differ. Of the five sites that O has, only three were calculated."], "caution": "Some of these results are doubtful; see the notes after them.", "structure": {"cell": {"a": 5.814, "b": 7.672, "c": 16.149, "alpha": 82.38, "beta": 81.01, "gamma": 86.44}, "sites": [["C", "2i", 0.0386, 0.4538, 0.1149], ["C", "2i", 0.0309, 0.4839, 0.807], ["C", "2i", 0.0707, 0.2212, 0.5222], ["C", "2i", 0.1015, 0.9716, 0.1008], ["C", "2i", 0.1086, 0.0574, 0.2458], ["C", "2i", 0.1638, 0.5025, 0.2333], ["C", "2i", 0.2074, 0.5481, 0.312], ["C", "2i", 0.2184, 0.9768, 0.1768], ["C", "2i", 0.2306, 0.6957, 0.5524], ["C", "2i", 0.2702, 0.4042, 0.1132], ["C", "2i", 0.2946, 0.6253, 0.4679], ["C", "2i", 0.4195, 0.9938, 0.319], ["C", "2i", 0.4413, 0.9012, 0.1822], ["C", "2i", 0.458, 0.0918, 0.7459], ["H", "2i", 0.0645, 0.8803, 0.7543], ["H", "2i", 0.0425, 0.9307, 0.9016], ["H", "2i", 0.0679, 0.5584, 0.9327], ["H", "2i", 0.071, 0.1539, 0.3956], ["H", "2i", 0.0316, 0.8422, 0.1014], ["H", "2i", 0.225, -0.0063, 0.0426], ["H", "2i", 0.2029, 0.4383, 0.7813], ["H", "2i", 0.2862, 0.1503, 0.7392], ["H", "2i", 0.3245, 0.4825, 0.4751], ["H", "2i", 0.3726, 0.5014, 0.3328], ["H", "2i", 0.4523, 0.6858, 0.4325], ["H", "2i", 0.4933, 0.0059, 0.3755], ["H", "2i", 0.4667, 0.1624, 0.8703], ["O", "2i", 0.255, 0.1566, 0.5399], ["O", "2i", 0.3491, 0.4315, 0.1845], ["O", "2i", 0.3592, 0.322, 0.9832], ["O", "2i", 0.3431, 0.6752, 0.6106], ["O", "2i", 0.381, 0.7292, 0.931], ["N", "2i", 0.0202, 0.7852, 0.5514], ["N", "2i", 0.0481, 0.6409, 0.3539], ["N", "2i", 0.0901, 0.6784, 0.4281], ["N", "2i", 0.2063, 0.0664, 0.3147], ["N", "2i", 0.4264, 0.3278, 0.0521]], "relaxed_in": "r²SCAN+rVV10", "starting_structure": "a measured one from the Crystallography Open Database"}, "values": {"host_band_gap_eV": 2.57, "stable_charges": [1, 0, -1], "transition_levels": [{"charges": "+1/0", "above_valence_band_eV": null, "below_conduction_band_eV": null}, {"charges": "0/-1", "above_valence_band_eV": 1.73, "below_conduction_band_eV": 0.84}], "formation_energy_with_fermi_level_at_valence_band_top_eV": {"+1": 0.22, "0": 1.11, "-1": 2.84}, "formation_energy_with_fermi_level_in_mid_gap_eV": 1.11, "growth_for_these_energies": {"chemical_potentials_from_elements_at_0_K_eV": {"Cl": -1.86, "O": -2.23}, "in_equilibrium_with": ["the phases into which the crystal would decompose, in its place", "elemental C", "solid C₃H₃O₃N₃ from the Materials Project", "solid NH₄CH₂O₂N from the Materials Project", "solid NH₄Cl from the Materials Project", "solid NH₄HCO₃ from the Materials Project"]}, "unpaired_electrons": {"+1": 0, "0": 1, "-1": 0}}, "ground_state": {"method": "r²SCAN+rVV10", "program": "our DFT code", "energy_above_hull_meV_per_atom": 346, "magnetic_order": "none"}, "notes_on_the_results": {"notes": ["Aligned by the mean electrostatic potential, HSE06's valence-band top lies 0.33 eV below r²SCAN+rVV10's, and its conduction-band bottom 0.33 eV above r²SCAN+rVV10's, whose gap is 1.91 eV with the supercell's settings. Unless it is said below, a deep level stays put while those edges move, so its depth changes by that edge's shift.", "The formation energies and levels are from single points in our DFT code with r²SCAN+rVV10, at the same k-point, on the structures that VASP relaxed: the perfect cell's and the defect's at charges of +1, 0 and −1. The elements' energies are our DFT code's too, as the chemical potentials are. The structures, the spins, the orbitals that decide which states count and the relaxation that follows a capture are VASP's. So are r²SCAN's own gap and band edges above, and the energy by which the perfect crystal traps a carrier, which therefore compares only roughly with the energies here.", "At a charge of +1, it has 1 N at 1.78 Å, where O had 1 N at 1.23 Å, and lies 0.3 Å off the site. At a charge of 0, with one unpaired electron and 67% of the atoms' spin on one N, one O and one Cl, it has 1 N at 2.00 Å, where O had 1 N at 1.23 Å, and lies 0.4 Å off the site. At a charge of −1, it has 4 H at 2.40 to 2.82 Å and 1 N at 2.62 Å, where O had 1 N at 1.23 Å and 3 H at 2.30 to 2.90 Å, and lies 0.8 Å off the site, and 5 H atoms have moved 0.6 to 0.8 Å off their sites.", "By these energies the crystal can't form from H₂, N₂ and O₂ at 1000 K and 1 bar (−0.71 eV for H, −1.03 eV for N and −1.10 eV for O), so, of the growths that its competing phases allow, the one that needs the least of those gases is taken, whether or not it is the best. These energies put the crystal 345 meV per atom above its competing phases of other formulas, so it is taken as level with them, which narrows the chemical potentials' range or fixes them.", "No growth is in equilibrium with so unstable a crystal. Its own atoms' chemical potentials are on average 0.35 eV higher than those that are used, and one element's may be many times that, which would shift the formation energies, but not the levels. The supercell's shape and volume were held, and the strain around this Cl reaches its images, so the formation energies may be too high or too low.", "Only the nearest neighbours are listed, so longer bonds may be left out. HSE06 often makes so wide a gap too narrow, by a few tenths of an eV or, in the widest, by over 2 eV, so levels may lie further from one edge or both than is given, and one just inside the true gap may be missed. The edges' error also passes into the formation energies of charged states, and of those with a shallow or localised carrier.", "At one or more charges, the potentials at the distant atoms, on which the correction for the supercell's size is aligned, disagree among themselves. So that correction is unusually uncertain there, and the values that it's likeliest to spoil aren't given.", "The remaining notes are on the crystal's structure and ground state.", "Its volume ends 5% smaller than in the measured structure from which it began. The calculation leaves out thermal and zero-point expansion.", "In our tests on crystals of molecules, so narrow a gap in r²SCAN+rVV10 was typically 25 to 40% narrower than HSE06's, which may itself be too narrow."]}, "run_times": {"this_property": ["Our DFT code, r²SCAN single point, 2 runs (74 atoms): 9 s (18 k-points) and 33 s (60 k-points) on 16 vCPUs (AMD EPYC).", "Our DFT code, r²SCAN single point with band energies, 3 runs (74 atoms): from 17 s (32 k-points, bands at 4 k-points) to 26 s (18 k-points, bands at 72 k-points) on 16 vCPUs (AMD EPYC), summing to 65 s.", "Our DFT code, HSE06 single point with band energies (74 atoms, 18 k-points, bands at 3 k-points): 6.3 min on 32 vCPUs (AMD EPYC).", "Our DFT code, r²SCAN DFPT Γ-point phonons, permittivity and Born charges with their ground state (74 atoms, 24 k-points, further k-points of its own for the field's response): 3.7 min on 16 vCPUs (AMD EPYC).", "pydefect, finite-size charge corrections, 14 runs: 2 to 4 s each on 4 vCPUs, summing to 46 s.", "Our DFT code, r²SCAN+rVV10 single point, 4 runs (148 atoms, 1 k-point): from 74 s (charged cell) to 2.3 min (spin-polarised) on 4 vCPUs (Intel Xeon), summing to 6.2 min.", "Our DFT code, r²SCAN+rVV10 single point with band energies (74 atoms, 32 k-points, bands at 4 k-points): 4.5 min on 4 vCPUs (Intel Xeon).", "Its runs, timed or not, include those on the perfect crystal, and any on an element, but not those behind its hull of competing phases."]}}